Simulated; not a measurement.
{"formula": "MgBe2P2", "space_group": "P-3m1", "property": "electric field gradients and quadrupole couplings", "method": {"name": "r²SCAN", "program": "dft", "known_error": "In our tests on 74 crystals, 83 quadrupole couplings of various elements lay typically 10% from the measured ones, and within 25% four times in five, though small ones can be far off."}, "notes": ["The gradients are for atoms at rest. Vzz is the tensor's principal value of largest size. A coupling is the size of eQVzz/h, for the isotope's tabulated quadrupole moment Q (Stone, IAEA, INDC(NDS)-0833, 2021)."], "structure": {"cell": {"a": 3.645, "c": 6.203}, "sites": [["Mg", "1a", 0, 0, 0], ["Be", "2d", "1/3", "2/3", 0.3738], ["P", "2d", "1/3", "2/3", 0.7329]], "relaxed_in": "r²SCAN", "starting_structure": "a calculated one from the Materials Project"}, "values": {"sites": {"Mg": {"Vzz_1e21_V_per_m2": -0.133, "asymmetry": 0.0, "Vzz_axis": "along c", "isotope": "25Mg", "quadrupole_coupling_size_MHz": 0.638, "highest_NQR_line_MHz": 0.191}, "Be": {"Vzz_1e21_V_per_m2": 0.078, "asymmetry": 0.0, "isotope": "9Be", "quadrupole_coupling_size_MHz": 0.1, "highest_NQR_line_MHz": 0.05}, "P": {"Vzz_1e21_V_per_m2": 0.61, "asymmetry": 0.0}}}, "ground_state": {"method": "r²SCAN", "program": "dft", "energy_above_hull_meV_per_atom": 0, "magnetic_order": "none"}, "notes_on_the_results": {"notes": ["The remaining notes are on the crystal's structure and ground state.", "At its size, the gap in r²SCAN is typically 20 to 40% too narrow, by our tests, and can be under half the real one."]}, "run_times": {"this_property": ["r²SCAN single point with electric field gradients (5 atoms, 600 k-points): 4 s on 4 vCPUs (AMD EPYC)."]}}